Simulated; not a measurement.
{"formula": "Ba2BiSb2", "space_group": "P4/mbm", "property": "Bader charges", "method": {"name": "r²SCAN+rVV10, with Bader's analysis of the density", "program": "our DFT code", "known_error": "In our tests on over 100 crystals, our DFT code's and VASP's mean charges of an element differed by 0.01 e in the median, and by about 0.3 e at most, in perchlorates, where our DFT code's match a calculation with all the electrons."}, "notes": ["A Bader charge is not an oxidation state: in a salt it's usually smaller, and in an alloy it also counts how the atoms share the space.", "Our own script averages the atoms' charges, and gives any maximum of the density on a bond between two like atoms of a non-metal or metalloid to those atoms.", "Electrons between the atoms, as in an electride, count as an atom's unless the density has a maximum there.", "The values leave out spin–orbit coupling."], "structure": {"cell": {"a": 8.479, "c": 5.059}, "sites": [["Ba", "4g", 0.1776, 0.6776, 0], ["Bi", "2b", 0, 0, 0.5], ["Sb", "4h", 0.3767, 0.8767, 0.5]], "relaxed_in": "r²SCAN+rVV10", "starting_structure": "a calculated one from the Alexandria database"}, "values": {"mean_charges_e": {"Ba": 1.25, "Bi": -0.52, "Sb": -0.99}, "mean_basin_volumes_Å3": {"Ba": 29.5, "Bi": 43.9, "Sb": 39.5}}, "ground_state": {"method": "r²SCAN+rVV10", "program": "our DFT code", "energy_above_hull_meV_per_atom": 54, "magnetic_order": "none"}, "notes_on_the_results": {"notes": ["The remaining notes are on the crystal's structure and ground state.", "The crystal lies 54 meV per atom above another structure of this formula, a measured one (COD 4311687) in space group Immm."]}, "run_times": {"this_property": ["Our DFT code, r²SCAN+rVV10 single point with Bader charges (10 atoms, 250 k-points): 54 s on 4 vCPUs (Intel Xeon)."]}}